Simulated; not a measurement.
{"material": "amorphous SiO₂/largely crystalline HfO₂ with an oxide layer of 75% Po and 25% Ta", "family": "dipole layers between amorphous silica and largely crystalline hafnia", "design": {"dopant": "Po", "codopant": "Ta", "share": 25}, "added_cations_1e14_per_cm2": {"Po": 5.44, "Ta": 1.81}, "method": "Learned potentials made this structure. NEP89 quenched the two films, and PET-MAD relaxed them, and then, with every mass set to 25 u, melted the middle of the stack at 5000 K, held it at 3200 K for 4.5 ps, cooled it to 1400 K in 9 ps and then to 100 K, and relaxed it. r²SCAN at 500 eV (PAW, Γ point, dipole correction) then relaxed it for up to 12 steps, towards 0.12 eV/Å. Atoms tagged 0 stayed where the potentials put them, and those tagged 2 moved as one body. The undoped stacks' and crystalline oxides' values were calculated beforehand in the DFT code, with the same PAW files. A threshold shift is the vacuum step of a blank, which is the same stack with a layer of HfO₂, less this stack's.", "check_against_measurements": "This method missed its check: for six elements, differences between mean shifts were 0.32 V off, where 0.25 was allowed and predicting no change gives 0.44. That supports a large change's direction, and not its size. The other quantities are unchecked. No measured shift was compared for Po.", "limits": "There is no silicon channel, gate metal or fixed charge, and the layer was put at the interface by hand. The potentials have no explicit long-range electrostatics. PET-MAD's energies favour large dipoles more than r²SCAN's do, so it probably exaggerates differences between layers. The slab's free faces can set its gap. The melt's height is fixed by an assumed volume for each oxide, which the added thickness mostly repeats.", "note": "This is one small glass. Its step scatters from glass to glass by 0.6 to 1.2 V, depending on the layer, so only the mean of many is a prediction. A state's shares are as the DFT code divides it among the atoms, and another division would give other shares.", "zero_of_the_shifts": "The blank only adds HfO₂ to HfO₂, which should shift nothing, yet its vacuum step lies 0.26 ± 0.05 V from that of the stack with no layer, for an unknown cause. So the zero of these shifts is unsure by about that much, and those from the blank were mostly more negative than the measured ones.", "threshold_shift_of_all_cells_V": {"mean": -0.857, "standard_error": 0.063, "cells": 126, "mean_from_the_stack_with_no_layer": -0.587}, "r2SCAN": {"vacuum_step_hafnia_less_silica_eV": -0.259, "slab_gap_eV": 2.207, "highest_filled_state_shares": {"O": 0.95, "Si": 0.0, "Hf": 0.05, "Ta": 0.0, "Po": 0.0}, "lowest_empty_state_shares": {"O": 0.45, "Si": 0.02, "Hf": 0.02, "Ta": 0.02, "Po": 0.49}, "threshold_shift_V": -1.312, "largest_force_left_eV_per_angstrom": 0.344, "dopants": {"Po": {"effective_coordination_number": 4.27, "oxygen_bond_angstrom": 2.129, "share_of_its_oxygens_on_Si": 0.55, "share_of_its_oxygens_on_Hf": 0.32}, "Ta": {"effective_coordination_number": 5.13, "oxygen_bond_angstrom": 1.93, "share_of_its_oxygens_on_Si": 0.1, "share_of_its_oxygens_on_Hf": 0.6}}, "Si_O_Si_bridges": 40, "oxygens_on_one_Si": 16, "O_O_bonds": 0}, "structure_from_the_learned_potentials": {"cell_angstrom": [10.5, 10.5, 30.0], "elements": "O Si Si O O Si Si O O Si O O O O O O Si Si O O O O O Si O O O O O Si O O Si Si Si O O O O O Si O Si O O Si O Si O O O O O O Si Si Si O Si O Si O O O O O Si Si Si O O O O O O O Hf O O Hf Hf O Hf O Hf O O Hf O O O Hf O O Hf O Hf O O Hf O O O O Hf O O O Hf Hf O O O Hf O Hf O Hf O O O Hf O Hf O Hf O O O Hf O O Hf O O Hf O Hf O O O Hf O O Ta Po O O O O O O O O O Po O O O O Po O Po Po O Ta O Po O", "tags": "0111011010010010000011001111000001011000110100110100011000110100110110001221211212112121121222211112112222122112222121112112211212111221221121221111111111111111111111111", "positions_angstrom": [[3.617, 1.126, 7.584], [1.445, 1.942, 10.89], [8.356, 1.096, 12.208], [8.314, 0.783, 10.616], [2.63, 7.328, 5.757], [4.745, 3.386, 13.143], [5.167, 2.366, 15.982], [6.095, 4.151, 5.994], [9.323, 3.183, 20.098], [1.507, 3.139, 6.38], [9.418, 0.23, 6.211], [1.974, 8.272, 10.223], [2.141, 4.634, 6.141], [0.182, 6.115, 6.203], [6.304, 2.935, 10.316], [10.441, 2.784, 6.047], [6.279, 2.517, 6.184], [1.749, 6.162, 6.533], [7.219, 9.412, 7.062], [8.988, 1.961, 8.134], [2.573, 9.642, 12.526], [4.987, 3.412, 14.741], [2.459, 2.173, 5.483], [8.832, 9.543, 7.163], [6.078, 4.231, 12.506], [5.964, 6.458, 11.028], [9.756, 0.807, 12.959], [4.713, 6.174, 13.785], [9.32, 8.074, 6.767], [2.61, 7.685, 8.852], [4.846, 8.746, 6.524], [6.202, 2.205, 7.783], [6.778, 5.261, 6.984], [7.436, 9.475, 14.182], [9.443, 6.507, 7.139], [0.261, 1.223, 10.06], [8.057, 2.679, 12.315], [1.699, 2.822, 7.974], [9.465, 6.393, 8.77], [7.808, 2.2, 5.732], [0.554, 1.541, 13.609], [4.731, 1.847, 12.679], [3.26, 8.761, 6.3], [8.22, 4.808, 10.76], [5.09, 1.649, 5.467], [9.194, 1.832, 6.509], [2.811, 1.657, 10.074], [2.771, 8.306, 11.651], [9.324, 9.931, 8.662], [0.096, 5.966, 11.251], [3.969, 6.852, 9.166], [2.619, 8.9, 7.778], [6.53, 4.688, 8.484], [1.1, 3.532, 11.002], [7.212, 3.711, 11.4], [3.077, 2.262, 8.611], [6.088, 8.315, 7.43], [6.265, 6.781, 6.94], [9.193, 6.108, 10.397], [0.714, 7.632, 14.906], [3.602, 1.123, 5.953], [4.726, 0.836, 15.53], [8.343, 5.433, 6.64], [1.749, 6.509, 8.14], [4.364, 8.412, 11.242], [0.581, 0.765, 18.951], [5.746, 3.326, 8.861], [9.345, 0.894, 9.357], [5.13, 7.487, 10.132], [5.972, 8.356, 9.062], [3.092, 10.142, 5.45], [4.138, 3.494, 8.711], [3.373, 9.382, 15.092], [0.178, 7.894, 22.526], [0.226, 9.646, 24.481], [7.983, 0.943, 19.238], [1.592, 9.644, 23.006], [3.391, 4.055, 12.588], [7.366, 9.988, 15.687], [6.841, 2.637, 23.025], [9.748, 0.994, 20.384], [5.43, 0.892, 22.536], [7.686, 4.479, 20.166], [3.995, 1.027, 20.018], [9.433, 4.388, 24.117], [6.77, 6.166, 20.934], [8.285, 9.642, 24.547], [0.475, 4.364, 20.372], [1.374, 6.277, 20.86], [7.952, 4.387, 22.738], [2.245, 7.477, 16.989], [6.841, 6.138, 23.024], [3.028, 9.642, 24.541], [8.287, 6.141, 24.546], [1.592, 2.643, 23.004], [9.332, 9.538, 20.567], [5.603, 7.716, 20.391], [8.644, 8.438, 13.992], [4.006, 5.615, 17.867], [6.844, 9.639, 23.02], [6.367, 9.605, 20.88], [1.611, 4.904, 18.693], [5.471, 2.637, 24.497], [5.426, 4.387, 22.538], [1.591, 6.144, 23.006], [2.707, 7.894, 22.722], [1.51, 9.42, 20.901], [7.956, 7.889, 22.733], [9.431, 7.89, 24.116], [5.892, 6.132, 17.37], [3.669, 8.806, 18.94], [5.427, 7.883, 22.538], [8.286, 2.637, 24.55], [9.433, 0.891, 24.115], [5.472, 6.136, 24.497], [2.484, 10.435, 19.524], [0.176, 4.393, 22.525], [5.955, 0.908, 20.161], [4.205, 2.901, 17.141], [0.333, 3.139, 13.877], [0.228, 2.643, 24.482], [7.605, 0.776, 17.22], [7.029, 4.77, 18.363], [4.174, 4.391, 24.119], [5.471, 9.64, 24.488], [2.604, 6.75, 19.102], [9.475, 5.779, 13.752], [2.71, 0.892, 22.72], [6.71, 2.717, 20.846], [4.174, 7.89, 24.119], [4.832, 7.7, 16.338], [9.348, 5.853, 20.292], [2.683, 4.162, 17.094], [2.706, 4.396, 22.723], [0.227, 6.141, 24.483], [4.293, 9.604, 17.043], [0.18, 0.897, 22.525], [4.176, 0.89, 24.117], [10.282, 9.57, 16.839], [1.283, 2.64, 20.911], [7.958, 0.89, 22.73], [10.214, 7.775, 20.536], [3.029, 2.643, 24.533], [3.029, 6.144, 24.538], [0.36, 7.851, 16.764], [8.897, 5.021, 15.576], [0.663, 7.752, 18.778], [6.349, 7.558, 18.551], [6.087, 8.597, 13.759], [4.005, 6.628, 20.415], [2.353, 5.066, 15.377], [9.41, 1.542, 16.808], [1.004, 0.789, 14.947], [1.659, 1.466, 12.419], [8.607, 7.379, 11.287], [1.412, 4.604, 12.728], [7.321, 0.181, 13.061], [7.046, 5.802, 15.553], [6.714, 2.35, 16.457], [9.489, 6.488, 16.828], [4.317, 10.4, 13.515], [5.75, 0.144, 18.067], [6.484, 6.594, 13.085], [10.172, 7.615, 12.831], [2.282, 7.051, 12.546], [0.692, 0.964, 16.866], [1.342, 2.691, 16.988], [3.147, 7.135, 14.981], [2.495, 0.054, 17.427]]}, "structure_after_r2SCAN": {"cell_angstrom": [10.5, 10.5, 30.0], "elements": "O Si Si O O Si Si O O Si O O O O O O Si Si O O O O O Si O O O O O Si O O Si Si Si O O O O O Si O Si O O Si O Si O O O O O O Si Si Si O Si O Si O O O O O Si Si Si O O O O O O O Hf O O Hf Hf O Hf O Hf O O Hf O O O Hf O O Hf O Hf O O Hf O O O O Hf O O O Hf Hf O O O Hf O Hf O Hf O O O Hf O Hf O Hf O O O Hf O O Hf O O Hf O Hf O O O Hf O O Ta Po O O O O O O O O O Po O O O O Po O Po Po O Ta O Po O", "tags": "0111011010010010000011001111000001011000110100110100011000110100110110001221211212112121121222211112112222122112222121112112211212111221221121221111111111111111111111111", "positions_angstrom": [[3.617, 1.126, 7.584], [1.441, 2.002, 10.807], [8.365, 1.237, 12.163], [8.307, 0.846, 10.592], [2.63, 7.328, 5.757], [4.666, 3.629, 12.976], [5.135, 2.71, 15.814], [6.095, 4.151, 5.994], [9.257, 3.73, 19.762], [1.507, 3.139, 6.38], [9.418, 0.23, 6.211], [1.932, 8.287, 10.186], [2.141, 4.634, 6.141], [0.182, 6.115, 6.203], [6.302, 2.978, 10.325], [10.441, 2.784, 6.047], [6.279, 2.517, 6.184], [1.749, 6.162, 6.533], [7.219, 9.412, 7.062], [8.988, 1.961, 8.134], [2.566, 9.841, 12.342], [4.777, 3.717, 14.585], [2.459, 2.173, 5.483], [8.832, 9.543, 7.163], [6.099, 4.365, 12.47], [5.943, 6.522, 11.032], [9.771, 0.924, 12.887], [4.66, 6.402, 13.712], [9.32, 8.074, 6.767], [2.61, 7.685, 8.852], [4.846, 8.746, 6.524], [6.202, 2.205, 7.783], [6.778, 5.261, 6.984], [7.383, 9.689, 14.121], [9.443, 6.507, 7.139], [0.27, 1.207, 10.036], [8.105, 2.819, 12.252], [1.699, 2.822, 7.974], [9.465, 6.393, 8.77], [7.808, 2.2, 5.732], [0.536, 1.743, 13.499], [4.64, 2.074, 12.555], [3.26, 8.761, 6.3], [8.194, 4.899, 10.706], [5.09, 1.649, 5.467], [9.194, 1.832, 6.509], [2.819, 1.631, 10.054], [2.738, 8.441, 11.589], [9.324, 9.931, 8.662], [0.078, 5.995, 11.215], [3.969, 6.852, 9.166], [2.619, 8.9, 7.778], [6.53, 4.688, 8.484], [1.101, 3.593, 10.816], [7.204, 3.82, 11.371], [3.077, 2.262, 8.611], [6.088, 8.315, 7.43], [6.265, 6.781, 6.94], [9.175, 6.18, 10.381], [0.758, 7.974, 14.775], [3.602, 1.123, 5.953], [4.742, 1.178, 15.353], [8.343, 5.433, 6.64], [1.749, 6.509, 8.14], [4.332, 8.483, 11.185], [0.548, 1.247, 18.71], [5.746, 3.326, 8.861], [9.345, 0.898, 9.345], [5.112, 7.516, 10.125], [5.972, 8.356, 9.062], [3.092, 10.142, 5.45], [4.138, 3.494, 8.711], [3.309, 9.776, 14.883], [0.085, 8.418, 22.233], [0.134, 10.169, 24.188], [7.947, 1.48, 18.974], [1.5, 10.168, 22.713], [3.391, 4.326, 12.31], [7.29, 10.233, 15.615], [6.748, 3.161, 22.732], [9.733, 1.586, 20.162], [5.337, 1.416, 22.243], [7.661, 5.035, 19.87], [3.934, 1.565, 19.752], [9.34, 4.912, 23.824], [6.679, 6.667, 20.607], [8.192, 10.165, 24.253], [0.408, 4.892, 20.112], [1.304, 6.788, 20.576], [7.86, 4.911, 22.445], [2.236, 7.93, 16.8], [6.748, 6.662, 22.731], [2.935, 10.166, 24.248], [8.194, 6.665, 24.253], [1.499, 3.167, 22.711], [9.3, 10.107, 20.275], [5.496, 8.276, 20.127], [8.64, 8.716, 13.935], [4.024, 6.055, 17.649], [6.752, 10.163, 22.727], [6.302, 10.141, 20.596], [1.611, 5.354, 18.452], [5.378, 3.161, 24.204], [5.333, 4.91, 22.245], [1.498, 6.668, 22.713], [2.614, 8.418, 22.429], [1.44, 9.91, 20.62], [7.863, 8.413, 22.44], [9.338, 8.414, 23.823], [5.809, 6.742, 17.129], [3.707, 9.292, 18.758], [5.334, 8.407, 22.245], [8.193, 3.161, 24.257], [9.341, 1.414, 23.822], [5.379, 6.659, 24.204], [2.466, 10.919, 19.291], [0.083, 4.916, 22.232], [5.896, 1.454, 19.895], [4.234, 3.253, 17.024], [0.267, 3.336, 13.66], [0.136, 3.167, 24.189], [7.581, 1.178, 17.01], [7.341, 5.324, 17.871], [4.082, 4.915, 23.826], [5.378, 10.163, 24.194], [2.566, 7.212, 18.889], [9.382, 5.987, 13.897], [2.617, 1.415, 22.427], [6.649, 3.288, 20.51], [4.082, 8.414, 23.826], [4.839, 8.193, 16.136], [9.296, 6.372, 20.003], [2.728, 4.552, 16.932], [2.613, 4.92, 22.429], [0.134, 6.665, 24.19], [4.257, 10.073, 16.801], [0.088, 1.421, 22.231], [4.083, 1.414, 23.824], [10.219, 10.003, 16.625], [1.114, 3.097, 20.6], [7.865, 1.414, 22.437], [10.134, 8.349, 20.278], [2.936, 3.166, 24.24], [2.936, 6.668, 24.245], [0.315, 8.292, 16.63], [8.634, 5.315, 15.907], [0.673, 8.285, 18.562], [6.379, 8.071, 18.342], [6.079, 8.797, 13.632], [3.952, 7.107, 20.187], [2.358, 5.474, 15.231], [9.365, 2.018, 16.52], [1.059, 1.074, 14.839], [1.685, 1.641, 12.358], [8.591, 7.453, 11.244], [1.352, 4.712, 12.492], [7.28, 0.407, 13.022], [6.959, 6.244, 15.402], [6.723, 2.764, 16.157], [9.475, 6.919, 16.748], [4.278, 10.648, 13.319], [5.709, 0.657, 17.832], [6.44, 6.771, 13.063], [10.047, 7.653, 12.902], [2.233, 7.246, 12.556], [0.633, 1.423, 16.698], [1.35, 3.134, 16.729], [3.029, 7.439, 14.795], [2.453, 0.472, 17.213]]}, "run_times": ["melt and quench of 2 cells with the learned potential PET-MAD, 64 runs (169 atoms): 2,143 to 4,948 s each on 4 vCPUs (AMD EPYC, Intel Xeon).", "r²SCAN relaxation, 128 runs (169 atoms): 543 to 2,041 s each on 16 vCPUs (AMD EPYC, Intel Xeon).", "HSE06 single point, 4 runs (169 atoms): 779 to 1,603 s each on 16 vCPUs (AMD EPYC)."]}